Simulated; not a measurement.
{"formula": "K3Ho2ScTe6", "space_group": "C2/m", "property": "band gap", "method": {"name": "HSE06, without phonons or spin–orbit coupling, but for the values that name the coupling", "program": "our DFT code", "known_error": "In our tests on six semiconductors with 4f electrons in the core, HSE06's gap was narrower than the measured one, mostly an edge of absorption, by 0.35 eV on average and by up to 0.6."}, "notes": ["Real 4f levels can lie within the gap, and absorb light below it.", "Coordinates of k are in the reciprocal axes of the conventional cell.", "The remaining notes are on the crystal's structure and ground state.", "Ho is calculated as trivalent, with its 4f electrons held in the core, so their moment and levels are left out. Its PAW file is pslibrary's, regenerated with an added f projector that was set by agreement with VASP.", "The ground state's values with spin–orbit coupling are our DFT code's without it, plus the changes that VASP finds in r²SCAN, since our DFT code can't add it with our PAW files that hold 4f electrons in the core."], "caution": "The crystal's structure or ground state is in some doubt; see the notes after the results.", "structure": {"cell": {"a": 7.595, "b": 13.154, "c": 8.474, "beta": 107.41}, "sites": [["K", "2a", 0, 0, 0], ["K", "4g", 0, 0.3301, 0], ["Ho", "4h", 0, 0.1662, 0.5], ["Sc", "2d", 0, 0.5, 0.5], ["Te", "4i", 0.2458, 0, 0.7079], ["Te", "8j", 0.2308, 0.338, 0.7067]], "relaxed_in": "r²SCAN+rVV10", "starting_structure": "a calculated one from the Alexandria database"}, "values": {"band_gap_eV": 1.79, "gap_type": "indirect", "valence_top_at": "Γ", "conduction_bottom_at": "zone-boundary point k = (0, 1, 0)", "least_direct_gap_eV": 2.55, "least_direct_gap_at": "Γ", "band_gap_with_spin_orbit_eV": 1.49, "least_direct_gap_with_spin_orbit_eV": 2.25}, "ground_state": {"method": "r²SCAN+rVV10", "program": "our DFT code", "energy_above_hull_meV_per_atom": 4, "band_gap_eV": 1.37, "band_gap_with_spin_orbit_eV": 1.07, "magnetic_order_without_4f_moments": "none"}, "notes_on_the_results": {"notes": ["The gap with spin–orbit coupling is HSE06's, less the 0.30 eV that the coupling takes from the gap in VASP's r²SCAN on this structure. That is only an estimate, and may be too wide, since VASP's band edges weren't searched for. The least direct gap with it is estimated in the same way. The coupling can't be added in our DFT code, since our PAW files with 4f electrons in the core are only scalar-relativistic.", "The remaining notes are on the crystal's structure and ground state.", "The ground state's band edges weren't searched for again with spin–orbit coupling, so its gap with that may be too wide."]}, "run_times": {"this_property": ["Our DFT code, HSE06 single point with band energies (12 atoms, 36 k-points, bands at 4 k-points): 5.0 min on 16 vCPUs (Intel Xeon)."]}}